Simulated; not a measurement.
{"material": "amorphous Al₀.₉Sc₀.₁O₁.₅ on 4H-SiC", "family": "amorphous insulators on GaN and silicon carbide", "design": {"channel": "4H-SiC", "host": "Al", "guest": "Sc", "share": 0.1, "nitrogen": 0}, "what": "one periodic stack of amorphous Al₀.₉Sc₀.₁O₁.₅ and 4H-SiC(0001), with two interfaces", "formula": "Al41Sc5C120H24O81Si120", "method": "Quenched from the melt with the learned potential PET-MAD, and partly relaxed in r²SCAN with the channel's inner planes held. The barriers use this stack's line-up, HSE06 edges for the channel, and dielectric-dependent PBE0 edges for the vibrating glass. The channel is two mirrored halves, whose backs are capped with hydrogen and face each other across a gap.", "check_against_measurements": {"summary": "Barriers for holes were compared with 18 photoemission values from three groups, mostly of simple oxides on GaN. A change of insulator within one group's values was 0.63 eV off, against 1.03 eV for predicting no change, but among the metal oxides alone it was hardly better than predicting no change. Barriers for electrons failed the same check (1.6 eV off, no better than no change), and oxynitrides, the interface's own dipole and the other properties are unchecked.", "properties": {"barrier for holes": {"bar": "missed, with an error in a change of 0.63 eV, where 0.5 was allowed and predicting no change gives 1.03", "least_change_taken_as_resolved": "0.65 eV"}}, "failed": {"barrier for electrons": "an error in a change of 1.63 eV, against a bar of 0.50 and 1.60 for predicting no change"}}, "known_limit": "Against 12 measured cases on GaN and SiC, ten of this method's conduction edges were within about 0.8 eV, as often high as low. MgO's was about 3 eV too low, and that of an oxide of Al and Ti 1.5 eV too high. So a change in the barrier for electrons between insulators was no better than predicting none.", "caveats": ["By our own rule, a cell is partly crystallised if its cations' strongest Bragg peak is over half a perfect crystal's. Glassy ones have 0.15 to 0.4 of it, and some lie between.", "The hybrid's gaps of these glasses can miss those of real films by about 2 eV either way. Silica's is 9.9 eV against a measured 8.9 (Afanas'ev and Stesmans, 2000), and MgO's barriers on GaN are 2.3 eV for holes and 0.1 for electrons, against a measured 1.2 and 2.8 (Supardan and colleagues, 2019)."], "against_photoemission": "This very pair wasn't compared. In the check's Al₂O₃ on 4H-SiC, the insulator's conduction edge over the channel's valence edge is 0.82 eV below one group's measured value, and the barrier for holes is 0.71 eV above one group's measured value. This design may miss by another amount.", "quench_ps": 13.8, "partly_crystallised": false, "strongest_bragg_peak_of_the_cations": 0.204, "barriers_ev": {"electrons": 1.037, "holes": 2.826}, "r2scan_gap_at_one_k_point_ev": 2.754, "largest_force_left_ev_angstrom": 0.427, "structure_from_learned_potential": {"lattice_angstrom": [[9.228, 5.328, 0.0], [-9.228, 5.328, 0.0], [0.0, 0.0, 44.649]], "sites_fractional": [["Si", 0.9964, 0.5031, 0.6129], ["Si", 0.1685, 0.8358, 0.614], ["Si", 0.9964, 0.0019, 0.614], ["Si", 0.1629, 0.334, 0.6134], ["Si", 0.331, 0.6651, 0.6142], ["Si", 0.3271, 0.1652, 0.6132], ["Si", 0.499, 0.4992, 0.6154], ["Si", 0.6638, 0.8358, 0.6147], ["Si", 0.4976, 0.0027, 0.6151], ["Si", 0.6641, 0.3366, 0.614], ["Si", 0.8319, 0.67, 0.6136], ["Si", 0.8326, 0.1718, 0.6139], ["C", 0.1666, 0.6679, 0.5997], ["C", 0.3328, 0.0014, 0.5997], ["C", 0.162, 0.1666, 0.5993], ["C", 0.3334, 0.5012, 0.6004], ["C", 0.4975, 0.8346, 0.6012], ["C", 0.4963, 0.3331, 0.6001], ["C", 0.6646, 0.6689, 0.6005], ["C", 0.8301, 0.0015, 0.6], ["C", 0.6636, 0.1685, 0.6004], ["C", 0.8307, 0.503, 0.5994], ["C", 0.0003, 0.8357, 0.6004], ["C", 0.9984, 0.3375, 0.5993], ["Si", 0.1669, 0.6668, 0.5574], ["Si", 0.3335, 0.0003, 0.5575], ["Si", 0.1656, 0.1663, 0.5573], ["Si", 0.3336, 0.5003, 0.5578], ["Si", 0.4997, 0.8336, 0.5579], ["Si", 0.4993, 0.3334, 0.5577], ["Si", 0.6661, 0.667, 0.5578], ["Si", 0.8327, 0.0001, 0.5576], ["Si", 0.6657, 0.1668, 0.5578], ["Si", 0.8328, 0.5005, 0.5573], ["Si", 0.0002, 0.8338, 0.5577], ["Si", 0.9997, 0.3341, 0.5573], ["C", 0.1667, 0.5, 0.5434], ["C", 0.3333, 0.8333, 0.5434], ["C", 0.1667, 1.0, 0.5434], ["C", 0.3333, 0.3333, 0.5434], ["C", 0.5, 0.6667, 0.5434], ["C", 0.5, 0.1667, 0.5434], ["C", 0.6667, 0.5, 0.5434], ["C", 0.8333, 0.8333, 0.5434], ["C", 0.6667, 1.0, 0.5434], ["C", 0.8333, 0.3333, 0.5434], ["C", 0.0, 0.6667, 0.5434], ["C", 0.0, 0.1667, 0.5434], ["Si", 0.1667, 0.5, 0.501], ["Si", 0.3333, 0.8333, 0.501], ["Si", 0.1667, 1.0, 0.501], ["Si", 0.3333, 0.3333, 0.501], ["Si", 0.5, 0.6667, 0.501], ["Si", 0.5, 0.1667, 0.501], ["Si", 0.6667, 0.5, 0.501], ["Si", 0.8333, 0.8333, 0.501], ["Si", 0.6667, 1.0, 0.501], ["Si", 0.8333, 0.3333, 0.501], ["Si", 0.0, 0.6667, 0.501], ["Si", 0.0, 0.1667, 0.501], ["C", 0.1667, 0.6667, 0.4869], ["C", 0.3333, 0.0, 0.4869], ["C", 0.1667, 0.1667, 0.4869], ["C", 0.3333, 0.5, 0.4869], ["C", 0.5, 0.8333, 0.4869], ["C", 0.5, 0.3333, 0.4869], ["C", 0.6667, 0.6667, 0.4869], ["C", 0.8333, 0.0, 0.4869], ["C", 0.6667, 0.1667, 0.4869], ["C", 0.8333, 0.5, 0.4869], ["C", 0.0, 0.8333, 0.4869], ["C", 0.0, 0.3333, 0.4869], ["Si", 0.1667, 0.6667, 0.4446], ["Si", 0.3333, 0.0, 0.4446], ["Si", 0.1667, 0.1667, 0.4446], ["Si", 0.3333, 0.5, 0.4446], ["Si", 0.5, 0.8333, 0.4446], ["Si", 0.5, 0.3333, 0.4446], ["Si", 0.6667, 0.6667, 0.4446], ["Si", 0.8333, 0.0, 0.4446], ["Si", 0.6667, 0.1667, 0.4446], ["Si", 0.8333, 0.5, 0.4446], ["Si", 0.0, 0.8333, 0.4446], ["Si", 0.0, 0.3333, 0.4446], ["C", 1.0, 0.5, 0.4306], ["C", 0.1667, 0.8333, 0.4306], ["C", 0.0, 0.0, 0.4306], ["C", 0.1667, 0.3333, 0.4306], ["C", 0.3333, 0.6667, 0.4306], ["C", 0.3333, 0.1667, 0.4306], ["C", 0.5, 0.5, 0.4306], ["C", 0.6667, 0.8333, 0.4306], ["C", 0.5, 1.0, 0.4306], ["C", 0.6667, 0.3333, 0.4306], ["C", 0.8333, 0.6667, 0.4306], ["C", 0.8333, 0.1667, 0.4306], ["Si", 1.0, 0.5, 0.3882], ["Si", 0.1667, 0.8333, 0.3882], ["Si", 0.0, 0.0, 0.3882], ["Si", 0.1667, 0.3333, 0.3882], ["Si", 0.3333, 0.6667, 0.3882], ["Si", 0.3333, 0.1667, 0.3882], ["Si", 0.5, 0.5, 0.3882], ["Si", 0.6667, 0.8333, 0.3882], ["Si", 0.5, 1.0, 0.3882], ["Si", 0.6667, 0.3333, 0.3882], ["Si", 0.8333, 0.6667, 0.3882], ["Si", 0.8333, 0.1667, 0.3882], ["C", 0.1667, 0.6667, 0.3741], ["C", 0.3333, 0.0, 0.3741], ["C", 0.1667, 0.1667, 0.3741], ["C", 0.3333, 0.5, 0.3741], ["C", 0.5, 0.8333, 0.3741], ["C", 0.5, 0.3333, 0.3741], ["C", 0.6667, 0.6667, 0.3741], ["C", 0.8333, 0.0, 0.3741], ["C", 0.6667, 0.1667, 0.3741], ["C", 0.8333, 0.5, 0.3741], ["C", 0.0, 0.8333, 0.3741], ["C", 0.0, 0.3333, 0.3741], ["H", 0.1667, 0.6667, 0.3501], ["H", 0.3333, 0.0, 0.3501], ["H", 0.1667, 0.1667, 0.3501], ["H", 0.3333, 0.5, 0.3501], ["H", 0.5, 0.8333, 0.3501], ["H", 0.5, 0.3333, 0.3501], ["H", 0.6667, 0.6667, 0.3501], ["H", 0.8333, 0.0, 0.3501], ["H", 0.6667, 0.1667, 0.3501], ["H", 0.8333, 0.5, 0.3501], ["H", 0.0, 0.8333, 0.3501], ["H", 0.0, 0.3333, 0.3501], ["Si", 0.9981, 0.5047, 0.0001], ["Si", 0.1682, 0.8365, 0.9992], ["Si", 0.0049, 0.0033, 0.9989], ["Si", 0.1705, 0.3381, 0.0005], ["Si", 0.3361, 0.6729, 0.0001], ["Si", 0.3388, 0.1704, 0.9996], ["Si", 0.4984, 0.5005, 0.9989], ["Si", 0.6698, 0.8399, 0.9988], ["Si", 0.5058, 0.0088, 0.9997], ["Si", 0.6708, 0.3398, 0.0016], ["Si", 0.8343, 0.6688, 0.9996], ["Si", 0.835, 0.1673, 0.0014], ["C", 0.1663, 0.669, 0.0133], ["C", 0.3365, 0.003, 0.0136], ["C", 0.1711, 0.1715, 0.0135], ["C", 0.3344, 0.504, 0.014], ["C", 0.503, 0.8396, 0.0137], ["C", 0.5017, 0.3364, 0.0142], ["C", 0.666, 0.6694, 0.0123], ["C", 0.838, 0.0028, 0.0139], ["C", 0.671, 0.1716, 0.0148], ["C", 0.8359, 0.5046, 0.0152], ["C", 0.0014, 0.836, 0.0138], ["C", 0.0023, 0.3375, 0.0131], ["Si", 0.1662, 0.6672, 0.0561], ["Si", 0.3339, 0.0004, 0.0561], ["Si", 0.1676, 0.1674, 0.0561], ["Si", 0.3337, 0.5006, 0.0563], ["Si", 0.5006, 0.8346, 0.0561], ["Si", 0.4999, 0.3337, 0.0564], ["Si", 0.6664, 0.6673, 0.0555], ["Si", 0.8341, 0.9999, 0.0563], ["Si", 0.6671, 0.167, 0.0568], ["Si", 0.8341, 0.5011, 0.0569], ["Si", 0.0001, 0.8338, 0.056], ["Si", 0.0005, 0.3342, 0.0564], ["C", 0.1667, 0.5, 0.0704], ["C", 0.3333, 0.8333, 0.0704], ["C", 0.1667, 1.0, 0.0704], ["C", 0.3333, 0.3333, 0.0704], ["C", 0.5, 0.6667, 0.0704], ["C", 0.5, 0.1667, 0.0704], ["C", 0.6667, 0.5, 0.0704], ["C", 0.8333, 0.8333, 0.0704], ["C", 0.6667, 1.0, 0.0704], ["C", 0.8333, 0.3333, 0.0704], ["C", 0.0, 0.6667, 0.0704], ["C", 0.0, 0.1667, 0.0704], ["Si", 0.1667, 0.5, 0.1128], ["Si", 0.3333, 0.8333, 0.1128], ["Si", 0.1667, 1.0, 0.1128], ["Si", 0.3333, 0.3333, 0.1128], ["Si", 0.5, 0.6667, 0.1128], ["Si", 0.5, 0.1667, 0.1128], ["Si", 0.6667, 0.5, 0.1128], ["Si", 0.8333, 0.8333, 0.1128], ["Si", 0.6667, 1.0, 0.1128], ["Si", 0.8333, 0.3333, 0.1128], ["Si", 0.0, 0.6667, 0.1128], ["Si", 0.0, 0.1667, 0.1128], ["C", 0.1667, 0.6667, 0.1269], ["C", 0.3333, 0.0, 0.1269], ["C", 0.1667, 0.1667, 0.1269], ["C", 0.3333, 0.5, 0.1269], ["C", 0.5, 0.8333, 0.1269], ["C", 0.5, 0.3333, 0.1269], ["C", 0.6667, 0.6667, 0.1269], ["C", 0.8333, 0.0, 0.1269], ["C", 0.6667, 0.1667, 0.1269], ["C", 0.8333, 0.5, 0.1269], ["C", 0.0, 0.8333, 0.1269], ["C", 0.0, 0.3333, 0.1269], ["Si", 0.1667, 0.6667, 0.1692], ["Si", 0.3333, 0.0, 0.1692], ["Si", 0.1667, 0.1667, 0.1692], ["Si", 0.3333, 0.5, 0.1692], ["Si", 0.5, 0.8333, 0.1692], ["Si", 0.5, 0.3333, 0.1692], ["Si", 0.6667, 0.6667, 0.1692], ["Si", 0.8333, 0.0, 0.1692], ["Si", 0.6667, 0.1667, 0.1692], ["Si", 0.8333, 0.5, 0.1692], ["Si", 0.0, 0.8333, 0.1692], ["Si", 0.0, 0.3333, 0.1692], ["C", 1.0, 0.5, 0.1832], ["C", 0.1667, 0.8333, 0.1832], ["C", 0.0, 0.0, 0.1832], ["C", 0.1667, 0.3333, 0.1832], ["C", 0.3333, 0.6667, 0.1832], ["C", 0.3333, 0.1667, 0.1832], ["C", 0.5, 0.5, 0.1832], ["C", 0.6667, 0.8333, 0.1832], ["C", 0.5, 1.0, 0.1832], ["C", 0.6667, 0.3333, 0.1832], ["C", 0.8333, 0.6667, 0.1832], ["C", 0.8333, 0.1667, 0.1832], ["Si", 1.0, 0.5, 0.2256], ["Si", 0.1667, 0.8333, 0.2256], ["Si", 0.0, 0.0, 0.2256], ["Si", 0.1667, 0.3333, 0.2256], ["Si", 0.3333, 0.6667, 0.2256], ["Si", 0.3333, 0.1667, 0.2256], ["Si", 0.5, 0.5, 0.2256], ["Si", 0.6667, 0.8333, 0.2256], ["Si", 0.5, 1.0, 0.2256], ["Si", 0.6667, 0.3333, 0.2256], ["Si", 0.8333, 0.6667, 0.2256], ["Si", 0.8333, 0.1667, 0.2256], ["C", 0.1667, 0.6667, 0.2397], ["C", 0.3333, 0.0, 0.2397], ["C", 0.1667, 0.1667, 0.2397], ["C", 0.3333, 0.5, 0.2397], ["C", 0.5, 0.8333, 0.2397], ["C", 0.5, 0.3333, 0.2397], ["C", 0.6667, 0.6667, 0.2397], ["C", 0.8333, 0.0, 0.2397], ["C", 0.6667, 0.1667, 0.2397], ["C", 0.8333, 0.5, 0.2397], ["C", 0.0, 0.8333, 0.2397], ["C", 0.0, 0.3333, 0.2397], ["H", 0.1667, 0.6667, 0.2637], ["H", 0.3333, 0.0, 0.2637], ["H", 0.1667, 0.1667, 0.2637], ["H", 0.3333, 0.5, 0.2637], ["H", 0.5, 0.8333, 0.2637], ["H", 0.5, 0.3333, 0.2637], ["H", 0.6667, 0.6667, 0.2637], ["H", 0.8333, 0.0, 0.2637], ["H", 0.6667, 0.1667, 0.2637], ["H", 0.8333, 0.5, 0.2637], ["H", 0.0, 0.8333, 0.2637], ["H", 0.0, 0.3333, 0.2637], ["Al", 0.0328, 0.632, 0.8414], ["O", 0.8943, 0.9019, 0.865], ["O", 0.1736, 0.5565, 0.6975], ["Al", 0.3651, 0.7101, 0.9272], ["O", 0.4518, 0.4473, 0.7582], ["O", 0.3084, 0.1525, 0.7678], ["O", 0.0278, 0.8702, 0.7489], ["O", 0.4883, 0.9978, 0.6522], ["O", 0.0368, 0.3955, 0.8017], ["Al", 0.824, 0.8364, 0.667], ["O", 0.5348, 0.0385, 0.9627], ["O", 0.0017, 0.3531, 0.9097], ["Al", 0.6132, 0.4609, 0.745], ["Al", 0.7986, 0.3263, 0.7431], ["Al", 0.0471, 0.8556, 0.7093], ["Al", 0.5648, 0.0043, 0.8886], ["O", 0.2301, 0.4392, 0.8625], ["O", 0.8306, 0.6826, 0.6512], ["O", 0.2851, 0.9457, 0.7946], ["Al", 0.8457, 0.3429, 0.8862], ["Al", 0.0857, 0.5751, 0.7855], ["Sc", 0.1636, 0.1962, 0.6792], ["Al", 0.8132, 0.646, 0.8127], ["O", 0.5073, 0.7777, 0.7884], ["O", 0.7264, 0.752, 0.8173], ["O", 0.6781, 0.3507, 0.9655], ["Sc", 0.8105, 0.4956, 0.6779], ["O", 0.199, 0.9871, 0.9089], ["O", 0.1811, 0.8295, 0.6507], ["O", 0.835, 0.6537, 0.9637], ["O", 0.436, 0.9287, 0.8396], ["O", 0.6578, 0.6725, 0.8815], ["O", 0.9955, 0.5255, 0.6498], ["Al", 0.1393, 0.8036, 0.8986], ["O", 0.7305, 0.6365, 0.7633], ["O", 0.6559, 0.4991, 0.7063], ["O", 0.8438, 0.2015, 0.7578], ["Sc", 0.5784, 0.2233, 0.9319], ["O", 0.9716, 0.6314, 0.8032], ["Al", 0.6844, 0.8103, 0.8525], ["O", 0.4777, 0.3303, 0.8613], ["O", 0.2281, 0.0773, 0.851], ["O", 0.9797, 0.9915, 0.6512], ["O", 0.3347, 0.677, 0.9643], ["O", 0.959, 0.4914, 0.7532], ["O", 0.8344, 0.3444, 0.704], ["O", 0.4721, 0.4794, 0.9629], ["Al", 0.176, 0.0041, 0.9473], ["O", 0.4593, 0.7429, 0.7074], ["Al", 0.1501, 0.9754, 0.7784], ["Al", 0.9324, 0.1193, 0.7399], ["Al", 0.8324, 0.1881, 0.6872], ["O", 0.4659, 0.1001, 0.8923], ["O", 0.4572, 0.2236, 0.6967], ["O", 0.6718, 0.3575, 0.6502], ["O", 0.5187, 0.8685, 0.9158], ["O", 0.0046, 0.4883, 0.866], ["Al", 0.6472, 0.9509, 0.774], ["O", 0.0799, 0.1977, 0.7663], ["O", 0.8411, 0.1698, 0.9636], ["O", 0.161, 0.3434, 0.9615], ["Al", 0.1607, 0.3779, 0.827], ["Al", 0.6344, 0.0868, 0.8325], ["O", 0.7186, 0.261, 0.8542], ["O", 0.3068, 0.1484, 0.6494], ["Al", 0.3995, 0.7582, 0.822], ["O", 0.6293, 0.3042, 0.7555], ["O", 0.0285, 0.0119, 0.9627], ["Al", 0.2749, 0.9481, 0.8341], ["Al", 0.4914, 0.391, 0.6842], ["Al", 0.3397, 0.1633, 0.884], ["Al", 0.3497, 0.0542, 0.6805], ["O", 0.1502, 0.8042, 0.8584], ["O", 0.3362, 0.1603, 0.9623], ["O", 0.3458, 0.2995, 0.909], ["O", 0.7445, 0.07, 0.8046], ["O", 0.7939, 0.9408, 0.7543], ["O", 0.482, 0.6752, 0.8429], ["Al", 0.6025, 0.3294, 0.8357], ["Al", 0.0376, 0.0245, 0.8403], ["O", 0.9801, 0.4869, 0.9615], ["O", 0.8377, 0.185, 0.6494], ["O", 0.8629, 0.6283, 0.8508], ["O", 0.1771, 0.0189, 0.697], ["O", 0.5032, 0.4978, 0.6518], ["Sc", 0.5321, 0.5887, 0.7974], ["Al", 0.9371, 0.205, 0.7947], ["O", 0.21, 0.6507, 0.8181], ["O", 0.7651, 0.4093, 0.9119], ["O", 0.5107, 0.9875, 0.7579], ["O", 0.6679, 0.8382, 0.6526], ["Al", 0.2825, 0.3043, 0.7713], ["O", 0.0294, 0.1836, 0.8285], ["Al", 0.4653, 0.1235, 0.7748], ["O", 0.6862, 0.0334, 0.7012], ["Al", 0.1523, 0.5015, 0.8897], ["O", 0.9515, 0.7011, 0.9089], ["O", 0.7065, 0.1351, 0.913], ["O", 0.1718, 0.8489, 0.9627], ["Al", 0.3282, 0.3989, 0.9383], ["O", 0.2128, 0.6867, 0.9057], ["O", 0.3093, 0.4086, 0.8046], ["Al", 0.8444, 0.7248, 0.8805], ["Al", 0.0853, 0.5906, 0.7259], ["Sc", 0.4445, 0.4976, 0.8749], ["O", 0.6766, 0.8669, 0.963], ["O", 0.0328, 0.6858, 0.7005], ["Al", 0.9907, 0.3292, 0.9482], ["O", 0.1583, 0.3265, 0.6493], ["O", 0.3323, 0.5369, 0.9134], ["O", 0.0293, 0.9358, 0.8073], ["O", 0.8634, 0.8229, 0.7051], ["Al", 0.3864, 0.8286, 0.7349], ["Al", 0.6638, 0.0017, 0.9434], ["Al", 0.8334, 0.8025, 0.7455], ["O", 0.6669, 0.9738, 0.8602], ["Al", 0.866, 0.5518, 0.9381], ["O", 0.3188, 0.6603, 0.6523], ["Al", 0.5297, 0.9118, 0.6831], ["Al", 0.1528, 0.6669, 0.6681], ["O", 0.336, 0.406, 0.6969], ["Al", 0.3416, 0.5702, 0.6874], ["O", 0.9826, 0.1716, 0.7034], ["O", 0.2199, 0.6949, 0.753], ["O", 0.6429, 0.4767, 0.8122], ["O", 0.5459, 0.1748, 0.8116], ["O", 0.3674, 0.9141, 0.7021]]}, "structure_after_r2scan": {"lattice_angstrom": [[9.228, 5.328, 0.0], [-9.228, 5.328, 0.0], [0.0, 0.0, 44.649]], "sites_fractional": [["Si", 0.9996, 0.5026, 0.6136], ["Si", 0.1695, 0.8323, 0.6142], ["Si", 0.9955, 0.9974, 0.6135], ["Si", 0.1644, 0.3332, 0.6131], ["Si", 0.3301, 0.6618, 0.613], ["Si", 0.3308, 0.1643, 0.6134], ["Si", 0.4944, 0.4971, 0.6149], ["Si", 0.6656, 0.8324, 0.6143], ["Si", 0.4984, 0.9954, 0.6165], ["Si", 0.6608, 0.3341, 0.6146], ["Si", 0.8319, 0.6653, 0.6136], ["Si", 0.8344, 0.1707, 0.6136], ["C", 0.1667, 0.6667, 0.5991], ["C", 0.3348, 0.9991, 0.6004], ["C", 0.163, 0.1641, 0.6001], ["C", 0.3318, 0.4984, 0.599], ["C", 0.4992, 0.8312, 0.6011], ["C", 0.4959, 0.3325, 0.5998], ["C", 0.6644, 0.6654, 0.6007], ["C", 0.8304, 0.9996, 0.5999], ["C", 0.6628, 0.1656, 0.6015], ["C", 0.8304, 0.4985, 0.6001], ["C", 0.0005, 0.8322, 0.6004], ["C", 0.9999, 0.336, 0.5994], ["Si", 0.1666, 0.6665, 0.5572], ["Si", 0.3342, 0.9998, 0.5578], ["Si", 0.1657, 0.166, 0.5575], ["Si", 0.3331, 0.4996, 0.5572], ["Si", 0.5001, 0.8333, 0.5578], ["Si", 0.4993, 0.3332, 0.5576], ["Si", 0.6658, 0.6662, 0.5578], ["Si", 0.8325, 0.9997, 0.5575], ["Si", 0.6652, 0.1662, 0.5583], ["Si", 0.8327, 0.4996, 0.5576], ["Si", 0.0005, 0.8331, 0.5577], ["Si", 0.0002, 0.3342, 0.5574], ["C", 0.1667, 0.5, 0.5434], ["C", 0.3333, 0.8333, 0.5434], ["C", 0.1667, 1.0, 0.5434], ["C", 0.3333, 0.3333, 0.5434], ["C", 0.5, 0.6667, 0.5434], ["C", 0.5, 0.1667, 0.5434], ["C", 0.6667, 0.5, 0.5434], ["C", 0.8333, 0.8333, 0.5434], ["C", 0.6667, 1.0, 0.5434], ["C", 0.8333, 0.3333, 0.5434], ["C", 0.0, 0.6667, 0.5434], ["C", 0.0, 0.1667, 0.5434], ["Si", 0.1667, 0.5, 0.501], ["Si", 0.3333, 0.8333, 0.501], ["Si", 0.1667, 1.0, 0.501], ["Si", 0.3333, 0.3333, 0.501], ["Si", 0.5, 0.6667, 0.501], ["Si", 0.5, 0.1667, 0.501], ["Si", 0.6667, 0.5, 0.501], ["Si", 0.8333, 0.8333, 0.501], ["Si", 0.6667, 1.0, 0.501], ["Si", 0.8333, 0.3333, 0.501], ["Si", 0.0, 0.6667, 0.501], ["Si", 0.0, 0.1667, 0.501], ["C", 0.1667, 0.6667, 0.4869], ["C", 0.3333, 0.0, 0.4869], ["C", 0.1667, 0.1667, 0.4869], ["C", 0.3333, 0.5, 0.4869], ["C", 0.5, 0.8333, 0.4869], ["C", 0.5, 0.3333, 0.4869], ["C", 0.6667, 0.6667, 0.4869], ["C", 0.8333, 0.0, 0.4869], ["C", 0.6667, 0.1667, 0.4869], ["C", 0.8333, 0.5, 0.4869], ["C", 0.0, 0.8333, 0.4869], ["C", 0.0, 0.3333, 0.4869], ["Si", 0.1667, 0.6667, 0.4446], ["Si", 0.3333, 0.0, 0.4446], ["Si", 0.1667, 0.1667, 0.4446], ["Si", 0.3333, 0.5, 0.4446], ["Si", 0.5, 0.8333, 0.4446], ["Si", 0.5, 0.3333, 0.4446], ["Si", 0.6667, 0.6667, 0.4446], ["Si", 0.8333, 0.0, 0.4446], ["Si", 0.6667, 0.1667, 0.4446], ["Si", 0.8333, 0.5, 0.4446], ["Si", 0.0, 0.8333, 0.4446], ["Si", 0.0, 0.3333, 0.4446], ["C", 1.0, 0.5, 0.4306], ["C", 0.1667, 0.8333, 0.4306], ["C", 0.0, 0.0, 0.4306], ["C", 0.1667, 0.3333, 0.4306], ["C", 0.3333, 0.6667, 0.4306], ["C", 0.3333, 0.1667, 0.4306], ["C", 0.5, 0.5, 0.4306], ["C", 0.6667, 0.8333, 0.4306], ["C", 0.5, 1.0, 0.4306], ["C", 0.6667, 0.3333, 0.4306], ["C", 0.8333, 0.6667, 0.4306], ["C", 0.8333, 0.1667, 0.4306], ["Si", 1.0, 0.5, 0.3882], ["Si", 0.1667, 0.8333, 0.3882], ["Si", 0.0, 0.0, 0.3882], ["Si", 0.1667, 0.3333, 0.3882], ["Si", 0.3333, 0.6667, 0.3882], ["Si", 0.3333, 0.1667, 0.3882], ["Si", 0.5, 0.5, 0.3882], ["Si", 0.6667, 0.8333, 0.3882], ["Si", 0.5, 1.0, 0.3882], ["Si", 0.6667, 0.3333, 0.3882], ["Si", 0.8333, 0.6667, 0.3882], ["Si", 0.8333, 0.1667, 0.3882], ["C", 0.1667, 0.6667, 0.3741], ["C", 0.3333, 0.0, 0.3741], ["C", 0.1667, 0.1667, 0.3741], ["C", 0.3333, 0.5, 0.3741], ["C", 0.5, 0.8333, 0.3741], ["C", 0.5, 0.3333, 0.3741], ["C", 0.6667, 0.6667, 0.3741], ["C", 0.8333, 0.0, 0.3741], ["C", 0.6667, 0.1667, 0.3741], ["C", 0.8333, 0.5, 0.3741], ["C", 0.0, 0.8333, 0.3741], ["C", 0.0, 0.3333, 0.3741], ["H", 0.1667, 0.6667, 0.3501], ["H", 0.3333, 0.0, 0.3501], ["H", 0.1667, 0.1667, 0.3501], ["H", 0.3333, 0.5, 0.3501], ["H", 0.5, 0.8333, 0.3501], ["H", 0.5, 0.3333, 0.3501], ["H", 0.6667, 0.6667, 0.3501], ["H", 0.8333, 0.0, 0.3501], ["H", 0.6667, 0.1667, 0.3501], ["H", 0.8333, 0.5, 0.3501], ["H", 0.0, 0.8333, 0.3501], ["H", 0.0, 0.3333, 0.3501], ["Si", 0.9979, 0.4998, 0.0], ["Si", 0.1674, 0.8324, 0.9994], ["Si", 0.0036, 0.9993, 0.9987], ["Si", 0.1702, 0.3338, 0.0007], ["Si", 0.3353, 0.6686, 0.9998], ["Si", 0.336, 0.1663, 0.9996], ["Si", 0.4977, 0.4969, 0.9986], ["Si", 0.6692, 0.8352, 0.999], ["Si", 0.5051, 0.0044, 0.9994], ["Si", 0.6701, 0.3371, 0.0005], ["Si", 0.8341, 0.665, 0.9991], ["Si", 0.8334, 0.163, 0.0012], ["C", 0.166, 0.6652, 0.0132], ["C", 0.3362, 0.0, 0.0134], ["C", 0.1695, 0.1678, 0.0137], ["C", 0.3341, 0.5008, 0.0139], ["C", 0.5021, 0.8359, 0.0135], ["C", 0.5012, 0.3329, 0.0137], ["C", 0.6659, 0.6657, 0.0122], ["C", 0.8369, 0.9993, 0.0139], ["C", 0.6699, 0.169, 0.0142], ["C", 0.8353, 0.5007, 0.0148], ["C", 0.0004, 0.8324, 0.0137], ["C", 0.0017, 0.3333, 0.0131], ["Si", 0.166, 0.6664, 0.056], ["Si", 0.3341, 1.0, 0.056], ["Si", 0.1673, 0.1668, 0.0562], ["Si", 0.3336, 0.5, 0.0562], ["Si", 0.5003, 0.834, 0.0559], ["Si", 0.5, 0.3331, 0.0561], ["Si", 0.6663, 0.6664, 0.0554], ["Si", 0.8341, 0.9994, 0.0562], ["Si", 0.6669, 0.1669, 0.0565], ["Si", 0.8339, 0.5004, 0.0566], ["Si", 0.9997, 0.833, 0.0559], ["Si", 0.0003, 0.3334, 0.0563], ["C", 0.1667, 0.5, 0.0704], ["C", 0.3333, 0.8333, 0.0704], ["C", 0.1667, 1.0, 0.0704], ["C", 0.3333, 0.3333, 0.0704], ["C", 0.5, 0.6667, 0.0704], ["C", 0.5, 0.1667, 0.0704], ["C", 0.6667, 0.5, 0.0704], ["C", 0.8333, 0.8333, 0.0704], ["C", 0.6667, 1.0, 0.0704], ["C", 0.8333, 0.3333, 0.0704], ["C", 0.0, 0.6667, 0.0704], ["C", 0.0, 0.1667, 0.0704], ["Si", 0.1667, 0.5, 0.1128], ["Si", 0.3333, 0.8333, 0.1128], ["Si", 0.1667, 1.0, 0.1128], ["Si", 0.3333, 0.3333, 0.1128], ["Si", 0.5, 0.6667, 0.1128], ["Si", 0.5, 0.1667, 0.1128], ["Si", 0.6667, 0.5, 0.1128], ["Si", 0.8333, 0.8333, 0.1128], ["Si", 0.6667, 1.0, 0.1128], ["Si", 0.8333, 0.3333, 0.1128], ["Si", 0.0, 0.6667, 0.1128], ["Si", 0.0, 0.1667, 0.1128], ["C", 0.1667, 0.6667, 0.1269], ["C", 0.3333, 0.0, 0.1269], ["C", 0.1667, 0.1667, 0.1269], ["C", 0.3333, 0.5, 0.1269], ["C", 0.5, 0.8333, 0.1269], ["C", 0.5, 0.3333, 0.1269], ["C", 0.6667, 0.6667, 0.1269], ["C", 0.8333, 0.0, 0.1269], ["C", 0.6667, 0.1667, 0.1269], ["C", 0.8333, 0.5, 0.1269], ["C", 0.0, 0.8333, 0.1269], ["C", 0.0, 0.3333, 0.1269], ["Si", 0.1667, 0.6667, 0.1692], ["Si", 0.3333, 0.0, 0.1692], ["Si", 0.1667, 0.1667, 0.1692], ["Si", 0.3333, 0.5, 0.1692], ["Si", 0.5, 0.8333, 0.1692], ["Si", 0.5, 0.3333, 0.1692], ["Si", 0.6667, 0.6667, 0.1692], ["Si", 0.8333, 0.0, 0.1692], ["Si", 0.6667, 0.1667, 0.1692], ["Si", 0.8333, 0.5, 0.1692], ["Si", 0.0, 0.8333, 0.1692], ["Si", 0.0, 0.3333, 0.1692], ["C", 1.0, 0.5, 0.1832], ["C", 0.1667, 0.8333, 0.1832], ["C", 0.0, 0.0, 0.1832], ["C", 0.1667, 0.3333, 0.1832], ["C", 0.3333, 0.6667, 0.1832], ["C", 0.3333, 0.1667, 0.1832], ["C", 0.5, 0.5, 0.1832], ["C", 0.6667, 0.8333, 0.1832], ["C", 0.5, 1.0, 0.1832], ["C", 0.6667, 0.3333, 0.1832], ["C", 0.8333, 0.6667, 0.1832], ["C", 0.8333, 0.1667, 0.1832], ["Si", 1.0, 0.5, 0.2256], ["Si", 0.1667, 0.8333, 0.2256], ["Si", 0.0, 0.0, 0.2256], ["Si", 0.1667, 0.3333, 0.2256], ["Si", 0.3333, 0.6667, 0.2256], ["Si", 0.3333, 0.1667, 0.2256], ["Si", 0.5, 0.5, 0.2256], ["Si", 0.6667, 0.8333, 0.2256], ["Si", 0.5, 1.0, 0.2256], ["Si", 0.6667, 0.3333, 0.2256], ["Si", 0.8333, 0.6667, 0.2256], ["Si", 0.8333, 0.1667, 0.2256], ["C", 0.1667, 0.6667, 0.2397], ["C", 0.3333, 0.0, 0.2397], ["C", 0.1667, 0.1667, 0.2397], ["C", 0.3333, 0.5, 0.2397], ["C", 0.5, 0.8333, 0.2397], ["C", 0.5, 0.3333, 0.2397], ["C", 0.6667, 0.6667, 0.2397], ["C", 0.8333, 0.0, 0.2397], ["C", 0.6667, 0.1667, 0.2397], ["C", 0.8333, 0.5, 0.2397], ["C", 0.0, 0.8333, 0.2397], ["C", 0.0, 0.3333, 0.2397], ["H", 0.1667, 0.6667, 0.2637], ["H", 0.3333, 0.0, 0.2637], ["H", 0.1667, 0.1667, 0.2637], ["H", 0.3333, 0.5, 0.2637], ["H", 0.5, 0.8333, 0.2637], ["H", 0.5, 0.3333, 0.2637], ["H", 0.6667, 0.6667, 0.2637], ["H", 0.8333, 0.0, 0.2637], ["H", 0.6667, 0.1667, 0.2637], ["H", 0.8333, 0.5, 0.2637], ["H", 0.0, 0.8333, 0.2637], ["H", 0.0, 0.3333, 0.2637], ["Al", 0.0342, 0.6064, 0.8413], ["O", 0.8923, 0.8735, 0.8641], ["O", 0.1868, 0.5296, 0.6955], ["Al", 0.3623, 0.6875, 0.9267], ["O", 0.447, 0.4184, 0.7575], ["O", 0.3077, 0.1231, 0.768], ["O", 0.0359, 0.8436, 0.7491], ["O", 0.4905, 0.9735, 0.6541], ["O", 0.0378, 0.3692, 0.8011], ["Al", 0.8343, 0.8277, 0.6681], ["O", 0.5352, 0.0301, 0.9622], ["O", 0.9997, 0.3314, 0.9099], ["Al", 0.6073, 0.4362, 0.7429], ["Al", 0.7986, 0.3055, 0.7428], ["Al", 0.0711, 0.8303, 0.7105], ["Al", 0.5605, 0.98, 0.8869], ["O", 0.2284, 0.4129, 0.8623], ["O", 0.8302, 0.674, 0.6509], ["O", 0.2832, 0.9136, 0.796], ["Al", 0.8445, 0.3182, 0.8858], ["Al", 0.0877, 0.5504, 0.785], ["Sc", 0.1573, 0.1656, 0.6787], ["Al", 0.8129, 0.617, 0.8135], ["O", 0.5093, 0.7571, 0.7884], ["O", 0.7252, 0.7224, 0.8166], ["O", 0.6812, 0.3502, 0.9638], ["Sc", 0.8182, 0.492, 0.6787], ["O", 0.194, 0.9667, 0.9089], ["O", 0.1905, 0.8285, 0.6508], ["O", 0.8344, 0.6458, 0.9634], ["O", 0.4372, 0.9061, 0.8412], ["O", 0.6556, 0.6456, 0.8809], ["O", 0.0062, 0.528, 0.65], ["Al", 0.1341, 0.7798, 0.8996], ["O", 0.7263, 0.6112, 0.7603], ["O", 0.6457, 0.4623, 0.7039], ["O", 0.8413, 0.1771, 0.7566], ["Sc", 0.5825, 0.2065, 0.9305], ["O", 0.9707, 0.6037, 0.8032], ["Al", 0.6841, 0.784, 0.8517], ["O", 0.4741, 0.304, 0.8602], ["O", 0.226, 0.0512, 0.851], ["O", 0.9799, 0.9856, 0.6506], ["O", 0.3337, 0.6692, 0.9641], ["O", 0.9615, 0.4647, 0.753], ["O", 0.8432, 0.3361, 0.7035], ["O", 0.4716, 0.4732, 0.9627], ["Al", 0.1715, 0.9939, 0.947], ["O", 0.4825, 0.763, 0.7075], ["Al", 0.1527, 0.9454, 0.7794], ["Al", 0.9287, 0.0951, 0.7383], ["Al", 0.8504, 0.1878, 0.6868], ["O", 0.4643, 0.0796, 0.8926], ["O", 0.466, 0.1706, 0.6968], ["O", 0.6521, 0.3546, 0.651], ["O", 0.5143, 0.8486, 0.9153], ["O", 0.0032, 0.4601, 0.8653], ["Al", 0.6442, 0.9256, 0.7716], ["O", 0.0767, 0.1706, 0.7653], ["O", 0.8389, 0.1628, 0.9635], ["O", 0.1613, 0.3337, 0.9618], ["Al", 0.1597, 0.3507, 0.8267], ["Al", 0.6378, 0.0622, 0.8314], ["O", 0.7158, 0.2336, 0.854], ["O", 0.3272, 0.1576, 0.6502], ["Al", 0.3998, 0.735, 0.8218], ["O", 0.6293, 0.2832, 0.7546], ["O", 0.0259, 0.005, 0.9625], ["Al", 0.2734, 0.9209, 0.8351], ["Al", 0.49, 0.3308, 0.6802], ["Al", 0.3373, 0.1403, 0.8838], ["Al", 0.3386, 0.0116, 0.6798], ["O", 0.1479, 0.7781, 0.8591], ["O", 0.3277, 0.1562, 0.9622], ["O", 0.3479, 0.2805, 0.9086], ["O", 0.7436, 0.0437, 0.8028], ["O", 0.7952, 0.9157, 0.7527], ["O", 0.4817, 0.6503, 0.8424], ["Al", 0.6, 0.3016, 0.8349], ["Al", 0.0357, 0.9977, 0.8398], ["O", 0.9781, 0.4754, 0.9616], ["O", 0.8467, 0.1855, 0.649], ["O", 0.8628, 0.601, 0.8512], ["O", 0.169, 0.9991, 0.6947], ["O", 0.4751, 0.4891, 0.6516], ["Sc", 0.5312, 0.5631, 0.7961], ["Al", 0.9372, 0.1786, 0.7936], ["O", 0.21, 0.6259, 0.8183], ["O", 0.7633, 0.3873, 0.911], ["O", 0.5056, 0.9646, 0.7557], ["O", 0.6751, 0.8343, 0.6531], ["Al", 0.279, 0.2743, 0.7709], ["O", 0.0284, 0.1565, 0.8277], ["Al", 0.4705, 0.1034, 0.7733], ["O", 0.7144, 0.0282, 0.7005], ["Al", 0.151, 0.4765, 0.8895], ["O", 0.9463, 0.6758, 0.9095], ["O", 0.7041, 0.1137, 0.9118], ["O", 0.1718, 0.8435, 0.963], ["Al", 0.3277, 0.3763, 0.9388], ["O", 0.2086, 0.662, 0.9056], ["O", 0.3079, 0.3799, 0.8042], ["Al", 0.8421, 0.6979, 0.8805], ["Al", 0.0884, 0.5497, 0.7246], ["Sc", 0.443, 0.4723, 0.8745], ["O", 0.6759, 0.8566, 0.963], ["O", 0.0235, 0.6468, 0.7011], ["Al", 0.9915, 0.3188, 0.9486], ["O", 0.172, 0.3363, 0.6496], ["O", 0.3292, 0.5135, 0.9134], ["O", 0.0281, 0.9089, 0.8071], ["O", 0.8781, 0.8019, 0.7047], ["Al", 0.3795, 0.8032, 0.7323], ["Al", 0.6579, 0.9839, 0.9426], ["Al", 0.8411, 0.7801, 0.7447], ["O", 0.6692, 0.9492, 0.8595], ["Al", 0.8494, 0.5244, 0.9399], ["O", 0.3176, 0.6455, 0.6501], ["Al", 0.5753, 0.8951, 0.6801], ["Al", 0.1743, 0.6682, 0.6711], ["O", 0.3312, 0.3483, 0.6944], ["Al", 0.3097, 0.484, 0.6733], ["O", 0.9961, 0.168, 0.7032], ["O", 0.2211, 0.6584, 0.7523], ["O", 0.6425, 0.4502, 0.8115], ["O", 0.5486, 0.149, 0.8103], ["O", 0.2866, 0.8453, 0.703]]}, "definitions": "The barrier for holes is the channel's valence edge less the insulator's, and that for electrons is the insulator's conduction edge less the channel's. By our own rule, the glass's valence edge passes over one filled level for every 20 anions, which in oxides usually puts it 0.2 to 0.7 eV under the highest, and with nitrogen can put it further. Its conduction edge passes over up to as many empty levels that are spread over fewer than ten atoms.", "run_times": ["r²SCAN and HSE06 on the channel's crystal (8 atoms): 8 s on 16 vCPUs (Intel Xeon).", "melt, quench and vibrations of the glass with PET-MAD, 6 runs (125 atoms): 1,288 to 2,532 s each on 4 vCPUs (AMD EPYC, Intel Xeon).", "r²SCAN relaxation of the glass in the DFT code, 6 runs (125 atoms): 91 to 264 s each on 16 vCPUs (AMD EPYC).", "levels of the glass in the DFT code, once with HSE06 and twice with dielectric-dependent PBE0, 6 runs (125 atoms): 146 to 462 s each on 16 vCPUs (AMD EPYC, Intel Xeon).", "melt and quench of the insulator on the channel with PET-MAD, 10 runs (295 atoms): 708 to 4,097 s each on 16 vCPUs (AMD EPYC, Intel Xeon).", "r²SCAN relaxation of the stack in the DFT code, 10 runs (391 atoms): 145 to 469 s each on 16 vCPUs (AMD EPYC, Intel Xeon)."]}